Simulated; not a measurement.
{"formula": "K2LiRuF6", "space_group": "I4/mmm", "property": "orbital make-up of the electronic states", "method": {"name": "r²SCAN, with Löwdin's projections of the states", "program": "our DFT code", "known_error": "In our tests on 61 crystals, our DFT code and VASP agreed within 0.05 eV on a centre and 1 point on a share nine times in ten, but another choice of orbitals often changes a share by 10 to 60% of itself, and typically moves a centre by 0.1 eV, or by 0.3 for an early metal's d and 0.7 for a metal's p."}, "notes": ["Our DFT code projects the states on free atoms' orbitals, made orthogonal by Löwdin's method, and our own script averages over energy, so counts and shares are approximate.", "A shell's centre is the mean energy of the middle 80% of its filled states, over all its element's atoms, and its marks are the means around their 10% and 90% points. Its count includes its share of the bonds, so a formally empty shell has one too.", "What a shell has below the lowest energy that is counted, as in the 2s bands of N, O and F, is left out, so its count can be short.", "Energies are from the valence-band top, and states are counted down to −12 eV, or −17 for K 3p. A shell may have gaps between its marks, so its centre is a mean and needn't be a level. Weight in a distant band can pull a mark far out, and the centre too.", "The shares of the highest filled and the lowest empty state are means over any states that are degenerate with them. Those within 0.3 eV can differ, since a flatter band nearby can outweigh that state.", "The rest of the states lies in shells that aren't named, such as most elements' outer s, or in no orbital, as between the atoms. Most metals' empty p shells aren't projected on, so their neighbours' counts and shares take in part of that weight.", "The remaining notes are on the crystal's structure and ground state.", "r²SCAN can choose the wrong magnetic order, or give one to a crystal that really has none."], "caution": "The crystal's structure or ground state is in some doubt; see the notes after the results.", "values": {"filled_shells": {"K 3p": {"electrons_per_atom": 6.0, "centre_eV": -13.04, "lower_mark_eV": -13.1, "upper_mark_eV": -13.0}, "Ru 4d": {"electrons_per_atom": 6.0, "centre_eV": -2.43, "lower_mark_eV": -6.9, "upper_mark_eV": -0.1}, "F 2p": {"electrons_per_atom": 5.7, "centre_eV": -5.22, "lower_mark_eV": -6.8, "upper_mark_eV": -4.0}}, "shares_within_0.3_eV_of_the_valence_band_top_percent": {"Ru 4d": 79, "F 2p": 20, "the rest": 1}, "shares_within_0.3_eV_of_the_conduction_band_bottom_percent": {"Ru 4d": 83, "F 2p": 16, "the rest": 1}, "shares_of_the_highest_filled_state_percent": {"Ru 4d": 77, "F 2p": 22, "the rest": 1}, "shares_of_the_lowest_empty_state_percent": {"Ru 4d": 83, "F 2p": 16, "the rest": 2}}, "structure": {"cell": {"a": 5.657, "c": 8.152}, "sites": [["K", "4d", 0, 0.5, 0.25], ["Li", "2a", 0, 0, 0], ["Ru", "2b", 0, 0, 0.5], ["F", "4e", 0, 0, 0.2492], ["F", "8h", 0.2527, 0.2527, 0]], "relaxed_in": "r²SCAN", "starting_structure": "a calculated one from the Open Quantum Materials Database"}, "ground_state": {"method": "r²SCAN", "program": "our DFT code", "energy_above_hull_meV_per_atom": 0, "magnetic_order": "antiferromagnetic"}, "notes_on_the_results": {"notes": ["The highest energy at which K 3p holds most of the states is −12.89 eV, and the next band begins 5.30 eV above that.", "The remaining notes are on the crystal's structure and ground state.", "The crystal's relaxation began in space group I4/m with 10 atoms in the primitive cell, and ended within 0.03 Å of the higher symmetry of space group I4/mmm.", "Without a U, the gap in r²SCAN of a compound with moments on an open d shell can be several times too narrow.", "The ground state leaves out spin–orbit coupling, which is strong on Ru, and can change or remove the moments, and with them the order and any gap."]}, "run_times": {"this_property": ["Our DFT code, r²SCAN single point with density of states (20 atoms, 100 k-points, 700-point k-mesh for the density of states, spin-polarised): 62 s on 16 vCPUs (Intel Xeon)."]}}